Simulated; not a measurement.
{"formula": "BaCaZr2O6", "space_group": "P4/mmm", "property": "refractive index and optical absorption", "method": {"name": "r²SCAN by independent particles, moved to HSE06's gap, without excitons, local fields, phonons or spin–orbit coupling", "program": "dft", "known_error": "In our tests on 54 crystals with direct gaps over 1.2 eV, it missed the refractive index measured below the gap by 3% on average, while Abbe numbers were about a quarter too high, and absorption near the edge was often only half the measured."}, "notes": ["The remaining notes are on the crystal's structure and ground state.", "The gap in r²SCAN is typically 20 to 30% too narrow, by our tests."], "caution": "The crystal's structure or ground state is in some doubt; see the notes after the results.", "values": {"refractive_index_at_long_wavelengths": 2.0, "electronic_permittivity": 4.01, "refractive_index_at_589_nm": 2.04, "birefringence_at_long_wavelengths": 0.002, "birefringence_at_589_nm": 0.002, "abbe_number": 36, "onset_of_direct_absorption_at_1_per_μm_eV": 5.21, "onset_above_band_gap_eV": 0.43, "onset_of_direct_absorption_at_10_per_μm_eV": 5.78, "direct_absorption_at_589_nm_per_μm": 0, "efficiency_of_an_ideal_solar_cell_0.5_μm_thick_by_direct_absorption_percent": 0.0}, "structure": {"cell": {"a": 4.158, "c": 8.312}, "sites": [["Ba", "1a", 0, 0, 0], ["Ca", "1b", 0, 0, 0.5], ["Zr", "2h", 0.5, 0.5, 0.2556], ["O", "1c", 0.5, 0.5, 0], ["O", "1d", 0.5, 0.5, 0.5], ["O", "4i", 0, 0.5, 0.2608]], "relaxed_in": "r²SCAN", "starting_structure": "a calculated one from the Materials Project"}, "ground_state": {"method": "r²SCAN", "program": "dft", "energy_above_hull_meV_per_atom": 98, "magnetic_order": "none"}, "notes_on_the_results": {"notes": ["Every transition is moved up by 1.05 eV, which makes the least direct gap 5.17 eV, as in HSE06. The band gap in HSE06 is 4.78 eV, and without phonons nothing is absorbed between the two.", "The transition across r²SCAN's least direct gap, at Γ, is weak: its Kane energy 2|p|²/m is 0.75 eV, as a mean over polarisations (0.73 across c and 0.80 along c). Several states lie at each end, and the Kane energy is summed over those at one end. The first transition at that point whose mean Kane energy is 1 eV or more lies 0.62 eV higher.", "Up to 12 eV, the mean ε₂, smoothed by 0.1 eV, has peaks of 8.1 at 7.5 eV, 5.3 at 10.2 eV and 4.9 at 11.2 eV.", "The onsets share the error of HSE06's gap. In our tests on crystals other than halides to which it gave 4 to 6 eV, HSE06 missed 14 measured band gaps by 0.4 eV on average, nearly always too narrow, and 28 edges of absorption by as much, either way.", "The remaining notes are on the crystal's structure and ground state.", "Another structure of this formula, one from the Materials Project in space group Imm2, lies 54 meV per atom below the crystal."]}, "run_times": {"this_property": ["HSE06 single point with band energies (10 atoms, 75 k-points, bands at 5 k-points): 13 s on 16 vCPUs (Intel Xeon).", "r²SCAN single point with independent-particle optics (10 atoms, 128 k-points, 92 bands, k·p interpolation between the k-points): 77 s on 4 vCPUs (Intel Xeon).", "r²SCAN single point with independent-particle optics (10 atoms, 128 k-points, 1 k-point for the optics, 39 empty bands): 17 s on 4 vCPUs (Intel Xeon).", "Together these used 9.7 vCPU-minutes."]}}